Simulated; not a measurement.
{"formula": "Y3PdSi3", "space_group": "C2/m", "property": "Bader charges", "method": {"name": "r²SCAN, with Bader's analysis of the density", "program": "our DFT code", "known_error": "In our tests on over 100 crystals, our DFT code's and VASP's mean charges of an element differed by 0.01 e in the median, and by about 0.3 e at most, in perchlorates, where our DFT code's match a calculation with all the electrons."}, "notes": ["Sites are numbered by element in the order of the structure's list, and are given only where an element's atoms differ by 0.05 e or more.", "A Bader charge is not an oxidation state: in a salt it's usually smaller, and in an alloy it also counts how the atoms share the space.", "Our own script averages the atoms' charges, and gives any maximum of the density on a bond between two like atoms of a non-metal or metalloid to those atoms.", "Electrons between the atoms, as in an electride, count as an atom's unless the density has a maximum there."], "values": {"mean_charges_e": {"Y": 1.58, "Pd": -1.08, "Si": -1.22}, "charges_of_unlike_sites_e": {"Y1": 1.67, "Y2": 1.51, "Y3": 1.58, "Si1": -0.62, "Si2": -1.58, "Si3": -1.47}, "mean_basin_volumes_Å3": {"Y": 16.2, "Pd": 21.7, "Si": 24.3}}, "structure": {"cell": {"a": 10.522, "b": 4.255, "c": 13.674, "beta": 110.41}, "sites": [["Y", "4i", 0.0283, 0, 0.3774], ["Y", "4i", 0.1037, 0, 0.9231], ["Y", "4i", 0.2434, 0, 0.2261], ["Pd", "4i", 0.2538, 0, 0.5974], ["Si", "4i", 0.3766, 0, 0.4553], ["Si", "4i", 0.3881, 0, 0.9243], ["Si", "4i", 0.4608, 0, 0.7696]], "relaxed_in": "r²SCAN", "starting_structure": "a calculated one from the Alexandria database"}, "ground_state": {"method": "r²SCAN", "program": "our DFT code", "energy_above_hull_meV_per_atom": 0, "magnetic_order": "none"}, "run_times": {"this_property": ["Our DFT code, r²SCAN single point with Bader charges (14 atoms, 400 k-points): 18 s on 16 vCPUs (AMD EPYC)."]}}